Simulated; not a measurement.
{"formula": "MgZnTe2", "space_group": "P-4m2", "property": "point defect", "of": {"defect": "Te vacancy"}, "method": {"name": "DD-RSH-CAM supercell at one k-point, with the atoms held where r²SCAN+rVV10 left them after a search in PBEsol, and corrected for its size", "program": "VASP 6.6.1, with our DFT code for the band gap and the permittivities, and pydefect 0.10.1 for the correction", "known_error": "Seven anion vacancies' levels were 0.2 eV from measured ones on average."}, "notes": ["Charges from +2 to −4 were calculated, in a supercell of 48 atoms whose images lie 11.7 Å apart. There, at one mean-value k-point, away from Γ, VASP relaxed 19 defect structures with PBEsol, and then, with r²SCAN+rVV10, the best at each charge that the defect held. A relaxation stops, often at its first step in the second functional, once it is predicted to gain under 4 meV more in the first or 8 meV in the second, and that gain is counted. One that runs out of steps may have up to 50 meV left. The size correction (after Kumagai and Oba) uses a static permittivity of 8.6 to 8.8 by axis.", "VASP then ran DD-RSH-CAM on six of the defect's structures and on the perfect cell, with the atoms held. Those are the states that were stable in r²SCAN or might become so, and the hybrid hasn't tested any other charge. The valence-band top is the perfect cell's highest level, moved by r²SCAN's step from its k-point to the true top, and the gap of 3.1 eV is DD-RSH-CAM's by our DFT code. These values leave out spin–orbit coupling, which narrows the ground state's gap by 0.26 eV. DD-RSH-CAM's share of exact exchange falls from 100% at short range to 16% at long range, which is the inverse of the crystal's electronic permittivity, and is half way between at 0.4 Å.", "The remaining notes are on the crystal's structure and ground state.", "The gap in r²SCAN+rVV10 is typically 20 to 30% too narrow, by our tests.", "With spin–orbit coupling a gap in r²SCAN+rVV10 is usually too narrow, so it needn't be nearer the real one than the gap without."], "caution": "The crystal's structure or ground state is in some doubt; see the notes after the results.", "values": {"host_band_gap_eV": 3.12, "stable_charges": [2, 0, -2], "further_charges_may_be_stable": true, "transition_levels": [{"charges": "+2/0", "above_valence_band_eV": 1.51, "below_conduction_band_eV": 1.61}, {"charges": "0/-2", "above_valence_band_eV": 2.57, "below_conduction_band_eV": 0.55}]}, "structure": {"cell": {"a": 4.409, "c": 6.319}, "sites": [["Mg", "1a", 0, 0, 0], ["Zn", "1c", 0.5, 0.5, 0.5], ["Te", "2g", 0, 0.5, 0.2651]], "relaxed_in": "r²SCAN+rVV10", "starting_structure": "a calculated one, made by putting other elements into a structure from the Materials Project or the Crystallography Open Database and relaxing it with the learned potential PET-OMat"}, "ground_state": {"method": "r²SCAN+rVV10", "program": "our DFT code", "energy_above_hull_meV_per_atom": 21, "magnetic_order": "none"}, "notes_on_the_results": {"notes": ["As the Fermi level rises through the gap, the defect's charge goes from +2 to 0, then −2. (+2/0) lies 1.51 eV above the valence-band top and 1.61 eV below the conduction-band bottom. It takes more than one electron at once (negative U), and there the charge +1 lies 0.18 eV higher. (0/−2) lies 2.57 eV above the valence-band top and 0.55 eV below the conduction-band bottom. It takes more than one electron at once, but there the charge −1 lies 0.01 eV higher, so near that a negative U isn't shown.", "Counting from the valence-band top, the study from r²SCAN+rVV10's energies, in HSE06's gap of 2.5 eV, has (+2/0) at 1.16 eV; (0/−2) at 2.14 eV. That puts (+2/0) 1.38 eV and (0/−2) 0.41 eV below HSE06's conduction-band bottom.", "At a charge of +2, its 2 nearest Zn (at first 2.66 Å away) move about 0.7 Å outwards, and its 2 nearest Mg (at first 2.77 Å away) move about 0.6 Å outwards. At a charge of 0, its 2 nearest Zn (at first 2.66 Å away) move by up to 0.7 Å outwards and 0.8 Å inwards, and its 2 nearest Mg (at first 2.77 Å away) move about 0.5 Å inwards. At a charge of −2, its 2 nearest Zn (at first 2.66 Å away) move about 0.65 Å inwards, and its 2 nearest Mg (at first 2.77 Å away) move about 0.9 Å inwards.", "The remaining notes are on the crystal's structure and ground state.", "Another structure of this formula, one from Alexandria in space group I-42d, lies 6 meV per atom below the crystal."]}, "run_times": {"this_property": ["Our DFT code, r²SCAN DFPT permittivity and Born charges with their ground state (4 atoms, 108 k-points, 500-point k-mesh for the density and further k-points of its own for the field's response): 49 s on 4 vCPUs (Intel Xeon 6975P-C).", "Our DFT code, RPA@r²SCAN dielectric matrix at one q-point with its ground state (4 atoms, 4 k-points, 1,103 empty bands, 150 eV screening cutoff): 10 s on 16 vCPUs (Intel Xeon).", "Our DFT code, DD-RSH-CAM single point (4 atoms, 72 k-points): 20 s on 16 vCPUs (Intel Xeon).", "Our DFT code, DD-RSH-CAM's screened stand-in single point with band energies (4 atoms, 72 k-points, bands at 2 k-points): 22 s on 16 vCPUs (AMD EPYC).", "Our DFT code, r²SCAN single point, 2 runs (4 atoms): 5 s (72 k-points) and 7 s (294 k-points) on 4 vCPUs (AMD EPYC).", "Our DFT code, r²SCAN single point with band energies, 2 runs (4 atoms, 72 k-points): 5 s (bands at 10 k-points) and 9 s (bands at 63 k-points) on 4 vCPUs (AMD EPYC).", "Our DFT code, HSE06 single point with band energies (4 atoms, 72 k-points, bands at 2 k-points): 29 s on 16 vCPUs (AMD EPYC).", "Our DFT code, r²SCAN single point with band energies (4 atoms, 245 k-points, bands at 4 k-points): 4 s on 4 vCPUs (Intel Xeon 6975P-C).", "Our DFT code, r²SCAN DFPT Γ-point phonons, permittivity and Born charges with their ground state (4 atoms, 108 k-points, 256-point k-mesh for the density and further k-points of its own for the field's response): 42 s on 4 vCPUs (Intel Xeon 6975P-C).", "pydefect, finite-size charge corrections, 27 runs: 1 to 4 s each on 4 vCPUs (AMD EPYC), summing to 69 s.", "Its runs, timed or not, include those on the perfect crystal, and the semilocal search for the defect's structures."]}}